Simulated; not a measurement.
{"formula": "Ba3Yb4O9", "space_group": "R3", "property": "band gap and magnetic moments under pressure", "method": {"name": "r²SCAN, from cells of slightly less and more volume with the shape and atoms relaxed, at 0 K", "program": "dft", "known_error": "In our tests of r²SCAN on nine mostly stiff crystals without moments, the gap's dE/d ln V was on average 1.0 eV from the measured one and its dE/dP 7 meV per GPa, though a soft crystal's error per GPa can be many times that, and those tests say nothing of a magnet's slopes."}, "notes": ["The slopes leave out spin–orbit coupling, which can change them.", "The remaining notes are on the crystal's structure and ground state.", "r²SCAN binds trivalent Yb too weakly, by about 0.6 eV for each Yb atom beyond its usual error, and divalent YbCl₂ by 0.4, in our tests against measurement. It also puts Yb's filled 4f levels too high, which narrows the gap of a compound of divalent Yb or closes it.", "Beside the open 4f shell of trivalent Ce, Eu or Yb, the gap in r²SCAN usually opens at the 4f levels, and was 4 to 8 times too narrow in our tests on five oxides.", "With spin–orbit coupling a gap in r²SCAN is usually too narrow, so it needn't be nearer the real one than the gap without.", "r²SCAN can choose the wrong magnetic order, or give one to a crystal that really has none."], "caution": "Some of these results are doubtful; see the notes after them.", "structure": {"cell": {"a": 6.013, "c": 25}, "sites": [["Ba", "3a", 0, 0, 0], ["Ba", "3a", 0, 0, 0.1624], ["Ba", "3a", 0, 0, 0.5839], ["Yb", "3a", 0, 0, 0.2991], ["Yb", "3a", 0, 0, 0.4232], ["Yb", "3a", 0, 0, 0.738], ["Yb", "3a", 0, 0, 0.8624], ["O", "9b", 0.0138, 0.5734, 0.0249], ["O", "9b", 0.1239, 0.3323, 0.9145], ["O", "9b", 0.2391, 0.8897, 0.4684]], "relaxed_in": "r²SCAN", "starting_structure": "a calculated one from the Materials Project"}, "values": {"gap_slope_with_pressure_meV_per_GPa": null, "gap_slope_with_log_volume_eV": null, "least_direct_gap_slope_with_log_volume_eV": null, "log_moment_slope_with_log_volume": null, "hydrostatic_bulk_modulus_GPa": null}, "ground_state": {"method": "r²SCAN", "program": "dft", "energy_above_hull_meV_per_atom": 0, "band_gap_eV": 0.55, "band_gap_with_spin_orbit_eV": 0.43, "magnetic_order": "ferromagnetic", "kind_of_order_is_decided_in_this_method": false}, "notes_on_the_results": {"notes": ["Under pressure the cell's shape doesn't follow smoothly, so the numbers that follow may be far off, and don't count as results. With 2% less and more volume (steps of 0.02 in ln V), and the shape and atoms relaxed, in the same magnetic order, the pressure changes by +2.44 and −2.22 GPa, which is a bulk modulus of 116 GPa. Each 1% of volume changes a by 0.33% and c by 0.35%. The r²SCAN gap changes by +36 meV when squeezed and by 0 meV when stretched. Those make no single slope, as the bottom of the conduction bands moves to another k-point when squeezed. The squeezed side alone gives a dE/d ln V of −1.78 eV and the stretched side 0.02, and neither counts as a result. The least direct gap is given no slope, since the cell folds the bands of a smaller one. The integral of the spin density's size, which is 0.26 μB per atom, changes by −2.04% when squeezed and by +0.02% when stretched, but some spins turn over, so no slope is given.", "Its elastic constants didn't settle whether the structure is mechanically stable, and these results are for it with its symmetry kept.", "The remaining notes are on the crystal's structure and ground state.", "The crystal's relaxation moved far from the starting structure.", "The magnetic order is undecided, since an order that lay near or below parallel spins in rougher runs has no final run on this structure.", "A distortion to a lower symmetry shifts atoms by up to 0.03 Å, which is averaged out in the structure that is given."]}, "run_times": {"this_property": ["r²SCAN relaxation in a fixed cell, with its SCF unconverged, 11 runs (32 atoms, 72 k-points, spin-polarised): 11 to 18 min each on 16 vCPUs (AMD EPYC), summing to 2.7 h.", "r²SCAN relaxation in a fixed cell, 11 runs (32 atoms, 72 k-points, spin-polarised): from 1.8 h (14 steps) to 3.4 h (21 steps) on 32 vCPUs, summing to 28 h.", "r²SCAN single point, 3 runs (16 atoms, spin-polarised): from 68 s (144 k-points) to 1.9 min (210 k-points) on 16 vCPUs (AMD EPYC), summing to 4.2 min.", "r²SCAN single point with band energies, 3 runs (spin-polarised): from 87 s (16 atoms, 144 k-points, bands at 95 k-points) to 3.9 min (32 atoms, 72 k-points, bands at 49 k-points) on 16 vCPUs (AMD EPYC), summing to 6.9 min.", "Together these used 945 vCPU-hours."]}}